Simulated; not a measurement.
{"material": "amorphous Ti₇₉Ta₂₁ oxide", "nominal_atomic_percent": {"O": 67.79, "Ta": 6.76, "Ti": 25.44}, "how_its_cells_were_made": "The learned potential PET-MAD-S 1.6 cooled 6 melts of about 99 atoms (starting temperature 2800 to 3300 K) at 61 to 73 K/ps, with its pressure corrected to DFT's, to 45% of their starting temperature, and then to 300 K in a few ps. VASP, in r²SCAN+rVV10 without spin, then relaxed each glass's atoms and volume at 0 K. Springs kept the hot anions from pairing. So fast a quench leaves more disorder than a real glass has, and the composition may really crystallise or unmix.", "cell": "Number 6 of 6. One cell's values scatter about the glass's.", "atoms_in_the_cell": {"O": 67, "Ta": 6, "Ti": 26}, "structure": {"method": "A learned potential's quench, last relaxed in r²SCAN+rVV10 by our DFT code.", "cubic_cell_side_angstrom": 10.611, "positions_angstrom": {"O": [[5.87, 4.2, 4.46], [2.25, 7.34, 4.41], [3.62, 4.81, 10.29], [3.12, 9.57, 9.44], [6.62, 0.3, 6.28], [8.65, 10.23, 9.53], [10.27, 1.96, 3.58], [5.96, 5.12, 6.95], [9.97, 0.04, 1.91], [2.42, 0.53, 1.48], [7.45, 4.2, 9.95], [9.95, 4.86, 8.08], [7.07, 0.43, 1.9], [6.78, 8.57, 4.68], [9.21, 4.01, 5.43], [1.36, 9.97, 3.6], [3.06, 1.48, 8.34], [4.44, 2.27, 5.65], [4.04, 6.96, 8.15], [9.88, 8.06, 9.57], [4.65, 6.37, 3.14], [3.91, 7.69, 0.05], [6.62, 1.39, 10.14], [9.58, 1.31, 6.54], [2.12, 6.2, 1.68], [1.17, 6.06, 9.46], [1.5, 3.27, 9.43], [6.48, 8.09, 7.42], [7.57, 2.73, 7.02], [2.55, 0.17, 5.78], [8.43, 8.81, 0.97], [1.55, 6.05, 6.7], [3.7, 4.14, 2.59], [9.96, 4.33, 10.6], [1.25, 4.66, 3.93], [3.6, 5.24, 5.27], [0.79, 3.26, 6.76], [9.31, 4.54, 2.7], [4.91, 10.29, 0.73], [8.94, 6.27, 0.67], [4.05, 2.33, 0.35], [7.05, 5.65, 2.11], [3.63, 8.74, 2.52], [8.39, 6.85, 5.86], [8.92, 2.43, 1.21], [0.77, 10.32, 7.9], [4.72, 10.04, 4.51], [0.15, 0.67, 10.13], [6.4, 3.28, 1.68], [8.66, 10.46, 4.48], [1.18, 2.64, 1.44], [4.57, 1.57, 2.77], [2.39, 8.51, 6.81], [6.43, 8.71, 9.77], [1.2, 8.89, 0.68], [5.32, 3.01, 8.48], [4.61, 7.71, 5.46], [9.25, 2.27, 8.88], [6.33, 8.2, 2.13], [7.66, 2.13, 3.98], [8.77, 9.41, 7.2], [3.23, 4.25, 7.62], [2.3, 1.9, 3.67], [4.57, 9.73, 7.55], [8.17, 6.61, 8.65], [9.12, 7.73, 3.38], [10.61, 8.61, 5.52]], "Ta": [[2.64, 10.41, 7.7], [3.56, 3.16, 9.17], [2.68, 5.75, 3.44], [8.78, 8.6, 5.02], [7.17, 2.71, 8.95], [3.04, 9.45, 0.88]], "Ti": [[8.33, 4.31, 1.13], [5.7, 9.39, 6.05], [8.1, 7.26, 1.97], [5.66, 1.63, 1.21], [10.25, 3.8, 3.98], [2.99, 2.51, 1.99], [5.02, 8.17, 3.63], [4.7, 8.42, 8.97], [2.68, 6.27, 10.56], [10.15, 9.66, 0.25], [8.17, 8.6, 8.72], [3.21, 6.84, 6.49], [9.76, 0.41, 8.19], [3.78, 1.08, 4.53], [1.31, 4.7, 7.8], [9.62, 3.3, 7.05], [6.62, 9.51, 0.89], [1.66, 8.97, 5.11], [0.91, 0.8, 2.71], [9.84, 6.1, 9.6], [0.11, 2.63, 10.49], [4.79, 4.08, 6.02], [7.93, 1.32, 5.58], [7.2, 6.43, 7.09], [5.62, 4.66, 2.81], [8.61, 1.28, 2.66]]}}, "density": {"method": "The volume that VASP's r²SCAN+rVV10 gave after the learned potential's quench.", "known_error": "It was 4% from the measured density (root mean square) in 45 oxide glasses and dense films.", "g_per_cm3": 4.73}, "thermal_conductivity": {"method": "Calculated by the harmonic theory of Allen and Feldman, in r²SCAN+rVV10 without spin, by our plane-wave PAW DFT code. That relaxed the cell's atoms again at its volume, to 0.003 eV/Å, and found its force constants by perturbation theory, at 500 eV and Γ. They were interpolated to 4×4×4 wavevectors, with the long-ranged forces of the Born charges. A mode's diffusivity sums its couplings to the others by the heat flux, and we gave that sum's delta function a Gaussian's standard deviation of 1.2 meV, which is four spacings of the lower half of the modes. The modes have Bose–Einstein statistics, and the structure is frozen at every temperature. Anharmonicity, the long free paths of sound waves, any electrons' heat and a film's interfaces are left out.", "known_error": "It usually reads low, and it failed its check on films. For about 55 bulk oxide glasses at room temperature, it gave a median 0.8 of the measured value, and 0.65 to 1.1 for eight in ten. About a quarter of those were measured as diffusivities, which we multiplied by our own heat capacities. For 19 oxide and nitride films the median was 0.8 too, but that range was 0.5 to 1.6, and it predicted the changes between one laboratory's films no better than assuming none. In–Zn and In–Ga–Zn oxides read 0.45 to 0.75, and no oxide of Hf or Zr could be checked. Other temperatures are nearly unchecked, and the cold values can be much lower still, as Si₃N₄'s was at 100 K.", "at_300_k_w_per_m_k": 1.06, "along_x_y_and_z_at_300_k_w_per_m_k": [1.07, 1.08, 1.02], "by_temperature_w_per_m_k": {"100 K": 0.464, "150 K": 0.688, "200 K": 0.853, "250 K": 0.971, "300 K": 1.06, "400 K": 1.17, "500 K": 1.23, "600 K": 1.27}}, "dielectric_response": {"method": "Perturbation theory in r²SCAN+rVV10 by our DFT code, on a shifted 2×2×2 mesh, with the ions' part from the harmonic modes at Γ. One soft mode can dominate that part in a cell.", "known_error": "These weren't themselves checked against measurements. In 356 oxide cells both constants were a median 2% above those of a method in VASP, whose static constant erred by about 25% against measured oxides. That one was 1.6 to 1.8 times too high for five of nine films with much La or Zr, and only 0.4 to 0.6 of the four highest measured constants, those of Nb₂O₅, SrTa₂O₆, LaLuO₃ and a bismuth borate.", "electronic_dielectric_constant": 5.32, "static_dielectric_constant": 34.1, "mean_born_charges_e": {"O": -2.71, "Ta": 7.11, "Ti": 5.35}}, "run_times": ["r²SCAN+rVV10 relaxation, perturbation theory with a field and Allen–Feldman sums in our DFT code (99 atoms): 486 s on 16 vCPUs (AMD EPYC)."]}